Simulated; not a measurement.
{"formula": "CrFe2CoP2", "space_group": "Pmc2_1", "property": "electric field gradients and quadrupole couplings", "method": {"name": "r²SCAN", "program": "dft", "known_error": "In our tests on 74 crystals, none a known magnet or with a U, 83 quadrupole couplings lay typically 10% from the measured ones, but small ones can be far off, and in four salts with nearly degenerate d orbitals Fe's Mössbauer splittings were mostly 1.6 to 3 times too large."}, "notes": ["The gradients are for atoms at rest. Vzz is the tensor's principal value of largest size. A coupling is the size of eQVzz/h, for the isotope's tabulated quadrupole moment Q (Stone, IAEA, INDC(NDS)-0833, 2021). A site's number counts its element's sites in the structure's order.", "The gradients are those of the magnetic state, whose order, uneven filling of the orbitals or slight distortion can give a site a gradient or an asymmetry that the structure's symmetry forbids. Where it makes a site's atoms differ, the largest is given. An NQR line leaves out the hyperfine field of that order, which would split it.", "The remaining notes are on the crystal's structure and ground state.", "r²SCAN puts the magnetic metals Cr, Fe and Co too low in energy beside many of their compounds, so one that has been made can seem unstable, most of all where that element is among its competing phases.", "A non-collinear magnetic order, of which none was calculated, may be lower.", "r²SCAN can give a metal moments that are too large, or that the real one lacks, and can choose the wrong order."], "caution": "Some of these results are doubtful; see the notes after them.", "structure": {"cell": {"a": 3.575, "b": 6.584, "c": 5.786}, "sites": [["Cr", "2a", 0, 0.0731, 0], ["Fe", "2b", 0.5, 0.1923, 0.3306], ["Fe", "2b", 0.5, 0.4162, 0.9496], ["Co", "2a", 0, 0.3141, 0.6237], ["P", "2a", 0, 0.3767, 0.2475], ["P", "2b", 0.5, 0.1274, 0.7072]], "relaxed_in": "r²SCAN", "starting_structure": "a calculated one, made by putting other elements into a structure from the Materials Project or the Crystallography Open Database and relaxing it with the learned potential PET-OMat"}, "values": {"sites": {"Cr": {"Vzz_1e21_V_per_m2": -2.26, "asymmetry": 0.68, "isotope": "53Cr", "quadrupole_coupling_size_MHz": 8.18, "highest_NQR_line_MHz": 4.4}, "Fe1": {"Vzz_1e21_V_per_m2": 1.57, "asymmetry": 0.97}, "Fe2": {"Vzz_1e21_V_per_m2": 5.63, "asymmetry": 0.75}, "Co": {"Vzz_1e21_V_per_m2": 2.22, "asymmetry": 0.79, "Vzz_axis": "at 79° to its shortest bond (to P)", "isotope": "59Co", "quadrupole_coupling_size_MHz": 22.6, "highest_NQR_line_MHz": 4.51}, "P1": {"Vzz_1e21_V_per_m2": -2.82, "asymmetry": 0.96}, "P2": {"Vzz_1e21_V_per_m2": -1.54, "asymmetry": 0.71}}}, "ground_state": {"method": "r²SCAN", "program": "dft", "energy_above_hull_meV_per_atom": 40, "magnetic_order": "antiferromagnetic"}, "notes_on_the_results": {"notes": ["By Löwdin's projections, Co's d orbitals hold 8.05 electrons, and dxy + dx²−y² − (dxz + dyz)/2 − dz² is +0.05, with z along the axis of Vzz. These counts move charge from anions to cations, so they compare only between sites with like neighbours, and to about 0.03 electron. A positive imbalance makes Vzz more positive, but uneven p orbitals, which aren't counted, often outweigh it.", "At Cr, Fe1, Fe2, P1 and P2, a coarser mesh of k-points may change the gradient by up to a quarter, or by 0.04 × 10²¹ V/m² where it is small.", "Where the asymmetry is near 1, Vzz's sign and axis say little.", "The remaining notes are on the crystal's structure and ground state.", "In its magnetic order, a distortion strains the crystal by up to 0.4% and shifts atoms by up to 0.03 Å, which is averaged out in the structure that is given."]}, "run_times": {"this_property": ["r²SCAN single point with electric field gradients, 2 runs (24 atoms, spin-polarised): 3.0 min (320 k-points) and 5.8 min (675 k-points) on 16 vCPUs (AMD EPYC).", "r²SCAN single point (24 atoms, 336 k-points, spin-polarised): 3.2 min on 16 vCPUs (AMD EPYC).", "Together these used 3.2 vCPU-hours."]}}